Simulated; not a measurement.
{"formula": "CrPaO4", "space_group": "Pbcn", "property": "magnetic ground state among collinear orders", "method": {"name": "r²SCAN+U (U = 1 eV on Cr)", "program": "dft", "known_error": "On oxides and halides with a U in our tests, it told rightly whether a magnet has a net moment or is an antiferromagnet in 158 of 184, missed measured ordered moments by 0.3 μB on average, and gave an order to 10 of 11 that really have none."}, "notes": ["The moments are spins alone, and a site's is that within a sphere whose radius is about 0.4 of its atom's shortest bond.", "The values with spin–orbit coupling rest on a further run, with no atom moved and the spins started along c. All the others leave it out.", "Few compounds of Pa have been made, so a missing competing phase is likelier than usual.", "In our tests on oxides, the gap in r²SCAN with a U missed measured ones by 0.5 eV on average, and was about as often too wide as too narrow.", "With spin–orbit coupling a gap in r²SCAN+U is usually too narrow, so it needn't be nearer the real one than the gap without."], "caution": "Some of these results are doubtful; see the notes after them.", "values": {"magnetic_order": "antiferromagnetic", "kind_of_order_is_decided_in_this_method": true, "net_moment_μB_per_formula_unit": 0.0, "site_moments_μB": {"Cr": [2.39, -2.39]}, "with_spin_orbit": {"sizes_of_spin_moments_μB": {"Cr": 2.39}}, "without_it_on_the_same_k_points": {"sizes_of_spin_moments_μB": {"Cr": 2.39}}, "list_of_orders": [{"order": "the ground state's order (spins opposed in all of the Cr–Cr pairs at 2.96 Å, none at 4.95 Å, all at 5.68 Å and none at 6.43 Å)", "energy_meV_per_magnetic_atom": -1.1}, {"order": "spins opposed in all of the Cr–Cr pairs at 2.96 Å, none at 4.95 Å, none at 5.68 Å and all at 6.43 Å", "energy_meV_per_magnetic_atom": -0.7}, {"order": "spins opposed in half of the Cr–Cr pairs at 2.96 Å, none at 4.95 Å, half at 5.68 Å and none at 6.43 Å", "energy_meV_per_magnetic_atom": -0.6}, {"order": "spins opposed in all of the Cr–Cr pairs at 2.96 Å, all at 4.95 Å, half at 5.68 Å and half at 6.43 Å", "energy_meV_per_magnetic_atom": -0.3}, {"order": "parallel spins", "energy_meV_per_magnetic_atom": 0}]}, "structure": {"cell": {"a": 4.965, "b": 11.874, "c": 5.076}, "sites": [["Cr", "4c", 0, 0.0627, 0.25], ["Pa", "4c", 0, 0.3348, 0.25], ["O", "8d", 0.2171, 0.1879, 0.0933], ["O", "8d", 0.2248, 0.0509, 0.5686]], "relaxed_in": "r²SCAN+U (U = 1 eV on Cr)", "starting_structure": "a guess, made by putting other elements into another crystal's structure, and relaxing or resizing it with learned potentials"}, "ground_state": {"method": "r²SCAN+U", "program": "dft", "energy_above_hull_meV_per_atom": 0}, "notes_on_the_results": {"notes": ["By their coarse meshes of k-points, the list's energies can be several meV off.", "Spins are opposed in all of the Cr–Cr pairs at 2.94 Å. The spins form alternating (001) layers, 2.5 Å apart.", "This is the lowest state found from 12 collinear starts. The list's distances and energies, per Cr, are from rougher runs with fewer k-points, on the structure relaxed from parallel spins. With the two compared states relaxed and with the full k-points, this state lies 2.7 meV per Cr below parallel spins. The list leaves out further states, from −0.3 up."]}}